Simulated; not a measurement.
{"formula": "K3TaS4", "space_group": "Pnma", "property": "band gap", "method": {"name": "HSE06, without phonons or spin–orbit coupling, but for the values that name the coupling", "program": "dft", "known_error": "In our tests on 150 semiconductors to which it gave 1 to 4 eV, HSE06 missed the measured gap by 0.3 eV on average, and was up to about 1 eV too narrow in ionic ones."}, "notes": ["The change that spin–orbit coupling makes to the gap is from HSE06 made self-consistent with it."], "values": {"band_gap_eV": 3.73, "gap_type": "direct", "valence_top_at": "Γ", "conduction_bottom_at": "Γ", "least_direct_gap_eV": 3.73, "band_gap_with_spin_orbit_eV": 3.71, "least_direct_gap_with_spin_orbit_eV": 3.71}, "structure": {"cell": {"a": 9.238, "b": 10.625, "c": 9.344}, "sites": [["K", "4c", 0.1347, 0.25, 0.0825], ["K", "8d", 0.0563, 0.5441, 0.2885], ["Ta", "4c", 0.2135, 0.25, 0.5139], ["S", "4c", 0.1917, 0.25, 0.7557], ["S", "4c", 0.4882, 0.25, 0.085], ["S", "8d", 0.1665, 0.5732, 0.9475]], "relaxed_in": "r²SCAN+rVV10", "starting_structure": "a measured one from the Crystallography Open Database"}, "ground_state": {"method": "r²SCAN+rVV10", "program": "dft", "energy_above_hull_meV_per_atom": 0, "band_gap_eV": 3.09, "band_gap_with_spin_orbit_eV": 3.06, "magnetic_order": "none"}, "run_times": {"this_property": ["HSE06 single point with band energies (32 atoms, 8 k-points, bands at 4 k-points): 38 s on 32 vCPUs (AMD EPYC).", "HSE06 single point (32 atoms, 4 k-points): 16 s on 32 vCPUs (AMD EPYC).", "HSE06+SOC single point (32 atoms, 4 k-points): 57 s on 32 vCPUs (AMD EPYC).", "Together these used 59 vCPU-minutes."]}}